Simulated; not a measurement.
{"formula": "B6N6H10", "space_group": "C2/c", "property": "spin–orbit splittings at the band edges", "method": {"name": "r²SCAN with spin–orbit coupling", "program": "dft", "known_error": "In our tests on 11 semiconductors with no atom heavier than tellurium, r²SCAN's split-off energies were typically 5% under the measured ones (in Carrier and Wei, arXiv:cond-mat/0403409), while its gaps are usually too narrow, and its spin splittings have had only one test against measurement (Sakano et al., arXiv:1205.3005)."}, "notes": ["The bands, and so the gap, were made self-consistent with spin–orbit coupling, with no atom moved.", "The crystal has an inversion, which with time reversal keeps every level twofold, so no band's spins are split.", "Coordinates of k are in the reciprocal axes of the conventional cell.", "The remaining notes are on the crystal's structure and ground state.", "In a crystal of molecules, the gap in r²SCAN+rVV10 was typically 35 to 45% narrower than by G₀W₀ in our tests."], "structure": {"cell": {"a": 9.141, "b": 20.083, "c": 5.275, "beta": 124.02}, "sites": [["B", "4e", 0, 0.0743, 0.25], ["B", "4e", 0, 0.2928, 0.25], ["B", "8f", 0.0855, 0.1825, 0.1339], ["B", "8f", 0.0886, 0.4016, 0.1379], ["N", "4e", 0, 0.2197, 0.25], ["N", "4e", 0, 0.4364, 0.25], ["N", "8f", 0.0794, 0.1118, 0.1284], ["N", "8f", 0.0829, 0.3309, 0.1335], ["H", "4e", 0, 0.0148, 0.25], ["H", "4e", 0, 0.4866, 0.25], ["H", "8f", 0.1394, 0.0874, 0.0432], ["H", "8f", 0.1441, 0.3067, 0.0505], ["H", "8f", 0.1621, 0.2102, 0.0395], ["H", "8f", 0.1654, 0.4313, 0.0484]], "relaxed_in": "r²SCAN+rVV10", "starting_structure": "a calculated one from the Materials Cloud three-dimensional crystals database, as copied in the data set Massive Atomic Diversity"}, "values": {"r²SCAN_gap_without_the_coupling_eV": 4.75, "r²SCAN_gap_with_the_coupling_eV": 4.75, "valence_top_at": "Γ", "conduction_bottom_at": "near k = (0.13, 0.04, 0.29)", "valence_spin_splitting_meV": 0, "valence_spin_splitting_coefficient_α_eV_Å": 0, "conduction_spin_splitting_meV": 0, "conduction_spin_splitting_coefficient_α_eV_Å": 0}, "ground_state": {"method": "r²SCAN+rVV10", "program": "dft", "energy_above_hull_meV_per_atom": 123, "magnetic_order": "none"}, "notes_on_the_results": {"notes": ["Without the coupling, neither edge is a threefold level that lies clear of the other bands, so no split-off energy is given."]}, "run_times": {"this_property": ["r²SCAN single point, 2 runs (44 atoms): 6 s (36 k-points) and 10 s (105 k-points) on 16 vCPUs (AMD EPYC).", "r²SCAN single point with band energies, 3 runs (44 atoms, 36 k-points): from 7 s (bands at 22 k-points) to 12 s (bands at 67 k-points) on 16 vCPUs (AMD EPYC), summing to 26 s.", "r²SCAN+SOC single point with band energies (44 atoms, 36 k-points, with a search for the band edges over many further k-points): 12 s on 16 vCPUs (AMD EPYC).", "Together these used 14 vCPU-minutes."]}}